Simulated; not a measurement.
{"formula": "La2Ni15Al2", "space_group": "R-3m", "property": "Bader charges", "method": {"name": "r²SCAN, with Bader's analysis of the density", "program": "our DFT code", "known_error": "In our tests on over 100 crystals, our DFT code's and VASP's mean charges of an element differed by 0.01 e in the median, and by about 0.3 e at most, in perchlorates, where our DFT code's match a calculation with all the electrons."}, "notes": ["Sites are numbered by element in the order of the structure's list, and are given only where an element's atoms differ by 0.05 e or more.", "A Bader charge is not an oxidation state: in a salt it's usually smaller, and in an alloy it also counts how the atoms share the space.", "Our own script averages the atoms' charges, and gives any maximum of the density on a bond between two like atoms of a non-metal or metalloid to those atoms.", "Electrons between the atoms, as in an electride, count as an atom's unless the density has a maximum there."], "caution": "The crystal's structure or ground state is in some doubt; see the notes after the results.", "structure": {"cell": {"a": 8.351, "c": 12.322}, "sites": [["La", "6c", 0, 0, 0.3518], ["Ni", "9d", 0.5, 0, 0.5], ["Ni", "18f", 0.2875, 0, 0], ["Ni", "18h", 0.1626, 0.8374, 0.1768], ["Al", "6c", 0, 0, 0.1023]], "relaxed_in": "r²SCAN", "starting_structure": "a calculated one from the Alexandria database"}, "values": {"mean_charges_e": {"La": 1.45, "Ni": -0.4, "Al": 1.57}, "charges_of_unlike_sites_e": {"Ni1": -0.55, "Ni2": -0.3, "Ni3": -0.43}, "mean_basin_volumes_Å3": {"La": 19.2, "Ni": 13.0, "Al": 7.4}}, "ground_state": {"method": "r²SCAN", "program": "our DFT code", "energy_above_hull_meV_per_atom": 79, "magnetic_order": "ferromagnetic"}, "notes_on_the_results": {"notes": ["The remaining notes are on the crystal's structure and ground state.", "DFT often gives a metal weak moments that the real one lacks, so this one's may not be real."]}, "run_times": {"this_property": ["Our DFT code, r²SCAN single point with Bader charges (19 atoms, 400 k-points, spin-polarised): 1.9 min on 16 vCPUs (Intel Xeon)."]}}